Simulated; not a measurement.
{"title": "The residual resistivity of Ni2Al3 (D513) with F on sites of Ni, 6.0 for each 100 of all its sites, which is 15% of its Ni sites", "composition, at.%": {"Al": 60.0, "Ni": 34.0, "F": 6.0}, "the perfect crystal": "Ni2Al3 (D513), P-3m1 (164)", "series": ["The residual resistivity of Ni2Al3 (D513) with F on sites of Ni", "The residual resistivity of Ni2Al3 (D513) with defects, about 6 for each 100 of all the crystal's sites", "The residual resistivity of aluminides with F on sites of the other element, about 6 for each 100 of all the crystal's sites"], "method": "The Kubo–Greenwood formula, summed by our own script on the levels and velocities of plane-wave PAW DFT in VASP 6.6.1, in r²SCAN, PBEsol and LDA, all on structures that PBEsol relaxed at 520 eV on 2×2×2 k-points. Each method has one self-consistent run on each cell, on 8 other inequivalent k-points, at 400 eV, with a Gaussian smearing of 0.1 eV and the PBE PAW datasets F, Al and Ni. These cells have no spin, since PBEsol, begun with parallel moments, had kept none over 0.15 μB by the end of its relaxation, though its iterations can lose weak ones. A periodic cell conducts perfectly by itself, so each one's conductivity, as a mean over directions, was summed with an added scattering rate η of 0.1 to 0.5 eV (a Lorentzian's half width), and fitted to 1/(ρ + aη) + cη. The result is the cells' mean ρ, and the extrapolation is our own. The atoms are at rest, so it leaves out phonons, as well as grain boundaries, surfaces, spin–orbit coupling and localisation beyond the cell.", "structures found by": "Three supercells of different shapes each had 120 Al and 80 Ni sites. In each, 12 random Ni atoms were replaced by F. Each cell was shaken and relaxed on the learned potential PET-MAD, and PBEsol then relaxed its atoms and its cell. The disorder is frozen in, and wasn't annealed. We didn't calculate whether the crystal would hold so much, or would hold it in this form, so a real film may instead have other defects, clusters or a second phase.", "our tests": "We compared about 680 of our results with about 3 defects for each 100 sites, in PBEsol, with the dilute limit by another method and program, which they needn't match exactly. In hosts with ample carriers, about 530 defects with no spin gave a median of 0.99 times that limit, with four fifths between 0.78 and 1.22 times, and all between 0.3 and 2.5. Another 70 weak scatterers, whose limit is under 5 µΩ·cm, gave 0.8 to 2.3 times, and 34 that were run with spin 0.2 to 1.9. In semimetals and other hosts with few carriers, 46 gave 0.1 to 3.3 times. That leaves out the cases that we call unresolved and ten whose guests lay in another place, and no larger amount was compared. The functionals share these errors, so their spread is no bound on them.", "lab check": "This method narrowly passed its lab check on crystals. r²SCAN (or PBEsol, for three with moments) was off by a factor of 1.32 on average, where our limit for passing is 1.35, against the measured residual resistivities of 21 crystals with 2 to 26% of vacancies or solutes. It gave 0.6 to 1.3 times the measured value, but 3.5 times for one nitride whose perfect crystal is unstable. It put in the right order all ten pairs that differ only in amount, and whose measured values differ by over 20%. None had interstitials or exchanged atoms, and none was of NiAl, TiN, Ru, Mo, Rh or Ir.", "doubts": ["Some of these results are doubtful; see the notes after them."], "results": {"r²SCAN": {"the residual resistivity, in µΩ·cm": 129, "the same from each cell alone, µΩ·cm": [114, 138, 135], "the same from η of 0.2 to 0.6 eV, µΩ·cm": 136, "the same for the perfect crystal, which should give zero, µΩ·cm": 0.9, "states at the Fermi level, per eV and atom": 0.24, "the perfect crystal's states there": 0.25}, "PBEsol": {"the residual resistivity, in µΩ·cm": 114, "the same from each cell alone, µΩ·cm": [99.2, 123, 121], "the same from η of 0.2 to 0.6 eV, µΩ·cm": 121, "the same for the perfect crystal, which should give zero, µΩ·cm": 1.0, "states at the Fermi level, per eV and atom": 0.26, "the perfect crystal's states there": 0.28}, "LDA": {"the residual resistivity, in µΩ·cm": 113, "the same from each cell alone, µΩ·cm": [97.5, 121, 119], "the same from η of 0.2 to 0.6 eV, µΩ·cm": 119, "the same for the perfect crystal, which should give zero, µΩ·cm": 1.0, "states at the Fermi level, per eV and atom": 0.26, "the perfect crystal's states there": 0.28}}, "the methods' range, as % of their mean": 13, "the resistivity over the number of defects for each 100 of all the sites, µΩ·cm": {"r²SCAN": 22, "PBEsol": 19, "LDA": 19}, "each element's rough share of the states at the Fermi level within the atoms' spheres, in r²SCAN, %": {"Al": 19, "Ni": 80, "F": 1}, "the relaxed cells, in PBEsol": {"density, g/cm³": 4.49, "the perfect crystal's density, g/cm³": 4.89, "swelling over the perfect crystal with as many sites, % by volume (unsure by 0.5 points or more)": 2.2, "the largest principal strain of any cell against the perfect crystal, at equal volumes, % (unsure by up to 2 points)": 0.5, "rms move of the atoms from their sites, Å": 0.31, "shortest and typical distance from an atom of the first element to the nearest of the second, Å": {"F–F": [2.38, 2.75], "F–Ni": [2.97, 3.12], "F–Al": [1.77, 1.83], "Ni–Ni": [2.6, 2.71], "Ni–Al": [2.27, 2.4], "Al–Al": [2.53, 2.7]}}, "the first cell": {"vectors, Å": [[-6.031, 10.467, 4.877], [12.137, 7.013, 0.017], [-2.029, 3.482, -14.638]], "atoms, Å": [["F", -2.21, 6.51, -8.22], ["F", -2.57, 7.27, -10.57], ["F", -3.56, 8.65, -8.29], ["F", 1.6, 7.19, -11.06], ["F", 1.93, 7.55, -1.64], ["F", -0.65, 11.29, -1.74], ["F", 1.6, 6.74, -8.6], ["F", 4.83, 5.51, -5.68], ["F", 4.63, 9.96, -12.96], ["F", 3.24, 9.11, -2.92], ["F", 1.24, 12.43, -2.77], ["F", 5.59, 5.41, -3.19], ["Al", -2.03, 3.49, -14.63], ["Al", -2.05, 5.56, -11.46], ["Al", -0.02, 4.61, -12.96], ["Al", 10.06, 10.48, -9.78], ["Al", -2.05, 5.8, -6.49], ["Al", -0.02, 4.43, -8.08], ["Al", -1.99, 3.49, -4.9], ["Al", -1.97, 5.85, -1.69], ["Al", -0.01, 4.7, -3.21], ["Al", -2.0, 3.5, -0.01], ["Al", -4.19, 9.44, -11.47], ["Al", -2.04, 8.12, -12.98], ["Al", 7.9, 13.87, -9.97], ["Al", -4.07, 9.29, -6.52], ["Al", -1.8, 8.28, -7.96], ["Al", -4.01, 7.0, -4.91], ["Al", -3.96, 9.34, -1.7], ["Al", -1.99, 8.15, -3.16], ["Al", -3.96, 7.01, 0.02], ["Al", -4.01, 9.33, 3.15], ["Al", -1.99, 8.19, 1.73], ["Al", -6.03, 10.46, -9.76], ["Al", -6.1, 12.79, -6.62], ["Al", -4.04, 11.83, -8.06], ["Al", 6.09, 17.47, -4.89], ["Al", 0.03, 2.23, -6.6], ["Al", -4.01, 11.61, -3.22], ["Al", -5.99, 10.49, 0.0], ["Al", 0.01, 2.38, -1.72], ["Al", -4.03, 11.68, 1.72], ["Al", 2.01, 3.52, -4.84], ["Al", 1.98, 5.65, -1.68], ["Al", 3.88, 4.6, -3.15], ["Al", 2.01, 3.44, 0.06], ["Al", -0.09, 9.48, -11.48], ["Al", 2.03, 8.11, -12.9], ["Al", 0.14, 6.97, -9.83], ["Al", 0.05, 9.35, -6.59], ["Al", 2.07, 8.47, -8.05], ["Al", 0.0, 6.97, -5.02], ["Al", -0.09, 9.35, -1.67], ["Al", 1.84, 8.07, -3.38], ["Al", 0.04, 6.98, 0.2], ["Al", 0.06, 9.35, 3.12], ["Al", 2.07, 8.2, 1.6], ["Al", -2.02, 10.54, -9.84], ["Al", -1.99, 12.83, -6.65], ["Al", 0.03, 11.66, -8.1], ["Al", -2.04, 10.47, -5.03], ["Al", -2.13, 12.84, -1.73], ["Al", -0.14, 11.57, -3.46], ["Al", -2.01, 10.51, 0.23], ["Al", -1.98, 12.82, 3.15], ["Al", 0.06, 11.66, 1.63], ["Al", -4.02, 14.0, -9.82], ["Al", 2.04, 5.44, -11.55], ["Al", -1.92, 15.14, -8.11], ["Al", -4.02, 13.94, -4.92], ["Al", 2.06, 5.75, -6.62], ["Al", -1.98, 15.11, -3.27], ["Al", 6.07, 3.52, -0.03], ["Al", 3.96, 9.21, -11.39], ["Al", 6.23, 8.06, -12.95], ["Al", 4.14, 6.95, -9.7], ["Al", 4.15, 9.33, -6.49], ["Al", 6.09, 8.21, -8.04], ["Al", 4.09, 7.09, -4.96], ["Al", 4.35, 9.53, -1.6], ["Al", 6.21, 8.28, -3.21], ["Al", 4.02, 7.01, 0.04], ["Al", 2.02, 12.8, -11.48], ["Al", 4.08, 11.78, -12.95], ["Al", 2.01, 10.46, -9.81], ["Al", 2.06, 12.84, -6.54], ["Al", 4.03, 11.63, -8.02], ["Al", 2.08, 10.49, -5.11], ["Al", 2.45, 13.01, -1.62], ["Al", 4.29, 11.8, -3.2], ["Al", 2.06, 10.49, 0.11], ["Al", 2.05, 12.79, 3.14], ["Al", 4.14, 11.65, 1.72], ["Al", 0.03, 13.98, -9.78], ["Al", 0.04, 16.29, -6.6], ["Al", 2.06, 15.14, -8.06], ["Al", 0.05, 13.97, -5.05], ["Al", 6.35, 5.97, -6.59], ["Al", 2.17, 15.26, -3.19], ["Al", 0.11, 13.84, -0.01], ["Al", 6.02, 5.81, -1.38], ["Al", 2.28, 15.08, 1.74], ["Al", 8.14, 7.01, -4.9], ["Al", 8.17, 9.42, -1.73], ["Al", 10.14, 8.2, -3.16], ["Al", 8.13, 7.02, -0.2], ["Al", 6.0, 12.76, -11.49], ["Al", 8.03, 11.64, -12.94], ["Al", 6.01, 10.45, -9.8], ["Al", 6.07, 12.82, -6.58], ["Al", 7.91, 11.52, -8.05], ["Al", 6.11, 10.53, -4.93], ["Al", 6.21, 12.89, -1.7], ["Al", 8.14, 11.69, -3.19], ["Al", 6.17, 10.56, 0.04], ["Al", 6.12, 12.84, 3.15], ["Al", 8.13, 11.63, 1.72], ["Al", 4.03, 13.96, -9.81], ["Al", 4.03, 16.34, -6.6], ["Al", 5.87, 15.05, -8.05], ["Al", 4.06, 13.99, -4.93], ["Al", 4.17, 16.33, -1.71], ["Al", 6.13, 15.17, -3.18], ["Al", 4.21, 14.03, 0.1], ["Al", 4.17, 16.35, 3.16], ["Al", 6.15, 15.17, 1.73], ["Al", 2.09, 17.46, -9.85], ["Al", 8.08, 9.31, -11.49], ["Al", 4.04, 18.64, -8.06], ["Al", 2.05, 17.48, -4.89], ["Al", 8.15, 9.29, -6.6], ["Al", 4.08, 18.62, -3.18], ["Ni", -0.02, 2.34, 0.76], ["Ni", -0.06, 4.63, -10.46], ["Ni", 0.02, 4.67, -5.71], ["Ni", -2.0, 5.83, -4.14], ["Ni", 0.02, 4.69, -0.73], ["Ni", -1.99, 5.81, 0.76], ["Ni", -1.98, 8.17, -5.56], ["Ni", -4.01, 9.31, -4.14], ["Ni", -1.93, 8.18, -0.69], ["Ni", -4.01, 9.33, 0.72], ["Ni", -4.03, 11.65, -10.47], ["Ni", -6.04, 12.78, -9.07], ["Ni", -4.04, 11.6, -5.68], ["Ni", -6.05, 12.76, -4.2], ["Ni", -3.96, 11.67, -0.71], ["Ni", 0.01, 2.35, -4.19], ["Ni", -4.02, 11.64, 4.15], ["Ni", 2.04, 5.85, -4.19], ["Ni", 3.96, 4.68, -0.67], ["Ni", 2.05, 5.73, 0.83], ["Ni", -0.08, 9.32, -9.1], ["Ni", 2.03, 8.09, -5.72], ["Ni", 0.07, 9.33, -4.16], ["Ni", 0.03, 9.32, 0.71], ["Ni", 0.03, 11.66, -10.5], ["Ni", -2.01, 12.83, -9.1], ["Ni", -0.01, 11.63, -5.73], ["Ni", -1.99, 12.84, -4.21], ["Ni", -1.97, 12.88, 0.69], ["Ni", -1.99, 15.15, -10.51], ["Ni", 2.04, 5.82, -13.94], ["Ni", -1.98, 15.14, -5.66], ["Ni", 6.06, 8.13, -10.51], ["Ni", 4.06, 9.29, -9.02], ["Ni", 6.15, 8.22, -5.57], ["Ni", 6.08, 8.2, -0.83], ["Ni", 4.13, 9.31, 0.73], ["Ni", 4.01, 11.63, -10.45], ["Ni", 2.04, 12.81, -9.05], ["Ni", 4.08, 11.67, -5.57], ["Ni", 4.11, 11.67, -0.73], ["Ni", 2.15, 12.85, 0.73], ["Ni", 2.05, 15.14, -10.48], ["Ni", 0.05, 16.31, -9.08], ["Ni", 2.06, 15.16, -5.59], ["Ni", 0.08, 16.24, -4.12], ["Ni", 2.1, 15.13, -0.7], ["Ni", 2.07, 15.14, 4.12], ["Ni", 8.14, 9.36, -4.19], ["Ni", 10.16, 8.2, -0.72], ["Ni", 8.1, 9.31, 0.68], ["Ni", 8.01, 11.57, -10.49], ["Ni", 6.05, 12.8, -9.04], ["Ni", 8.15, 11.68, -5.65], ["Ni", 6.15, 12.87, -4.18], ["Ni", 8.17, 11.71, -0.7], ["Ni", 6.16, 12.84, 0.71], ["Ni", 6.06, 15.15, -10.48], ["Ni", 4.08, 16.31, -9.07], ["Ni", 6.11, 15.17, -5.65], ["Ni", 4.1, 16.31, -4.19], ["Ni", 6.17, 15.19, -0.71], ["Ni", 4.12, 16.34, 0.72], ["Ni", 4.09, 18.65, -10.47], ["Ni", 8.05, 9.33, -13.95], ["Ni", 4.06, 18.62, -5.61], ["Ni", 8.09, 9.32, -9.06], ["Ni", 10.16, 8.17, -5.59]]}, "notes_on_the_results": {"doubts": ["In the relaxation up to 12 of a cell's atoms on sites moved by over 0.6 Å, so many of its defects may have changed their form, and the name says only how they began."]}, "run_times": ["relaxations with the learned potential PET-MAD, and not DFT, 4 runs (200 atoms): 23 to 71 s each on 4 vCPUs (AMD EPYC, Intel Xeon).", "PBEsol test for moments, in VASP, 4 runs (200 atoms): 869 to 1,690 s each on 32 vCPUs (AMD EPYC, Intel Xeon).", "PBEsol relaxation, in VASP, 8 runs (200 atoms): 1,432 to 7,052 s each on 32 vCPUs (AMD EPYC, Intel Xeon).", "r²SCAN single point with optical matrix elements, in VASP, 6 runs (200 atoms): 2,113 to 2,792 s each on 32 vCPUs (AMD EPYC, Intel Xeon).", "PBEsol single point with optical matrix elements, in VASP, 6 runs (200 atoms): 1,260 to 2,081 s each on 32 vCPUs (AMD EPYC).", "LDA single point with optical matrix elements, in VASP, 6 runs (200 atoms): 911 to 1,762 s each on 32 vCPUs (AMD EPYC, Intel Xeon)."]}